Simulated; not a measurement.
{"formula": "Ba6Y3Cu6Co3O22", "space_group": "P2/m", "property": "orbital make-up of the electronic states", "method": {"name": "r²SCAN+U (U = 3 eV on Cu and 2.3 eV on Co), with Löwdin's projections of the states", "program": "our DFT code", "known_error": "In our tests on eleven compounds of Cr to Ni, VASP's U, which acts on other orbitals than our DFT code's, gave the d states 1 to 9 points more of the valence edge, in one made the lowest empty state another band's, and moved the d states' centre up by up to 0.4 eV and the anion's p down by up to 0.6 in the five where those were compared, while another choice of orbitals often changes a share by 10 to 60% of itself."}, "notes": ["Our DFT code projects the states on free atoms' orbitals, made orthogonal by Löwdin's method, and our own script averages over energy, so counts and shares are approximate.", "A shell's centre is the mean energy of the middle 80% of its filled states, over all its element's atoms, and its marks are the means around their 10% and 90% points. Its count includes its share of the bonds, so a formally empty shell has one too.", "What a shell has below the lowest energy that is counted, as in the 2s bands of N, O and F, is left out, so its count can be short.", "Energies are from the Fermi level, and states are counted down to −12 eV, or −17 for Ba 5p. A shell may have gaps between its marks, so its centre is a mean and needn't be a level. Weight in a distant band can pull a mark far out, and the centre too.", "The U lowers the filled states of the shell that it acts on and raises the empty ones, so these figures depend on its size.", "Densities of states are of both spins, and are converged to about 5%, except beside narrow peaks and in dips. Those at the Fermi level are averaged over about 0.1 eV, so beside a steep edge they take in its tail.", "The rest of the states lies in shells that aren't named, such as most elements' outer s, or in no orbital, as between the atoms. Most metals' empty p shells aren't projected on, so their neighbours' counts and shares take in part of that weight.", "The empty d shell of Ba is projected on for the shares, and not for the counts.", "The d shells of Ba and Y are wide enough to take in part of the neighbours' states, so their weight in the filled states and at the Fermi level can be too high.", "These states are calculated without spin–orbit coupling, which would split Ba 5p.", "The remaining notes are on the crystal's structure and ground state.", "A non-collinear magnetic order, of which none was calculated, may be lower.", "r²SCAN+U can choose the wrong magnetic order, or give one to a crystal that really has none."], "caution": "The crystal's structure or ground state is in some doubt; see the notes after the results.", "values": {"filled_shells": {"Ba 5p": {"electrons_per_atom": 5.9, "centre_eV": -11.0, "lower_mark_eV": -11.4, "upper_mark_eV": -9.7}, "Y 4d": {"electrons_per_atom": 1.2, "centre_eV": -3.21, "lower_mark_eV": -5.6, "upper_mark_eV": -1.4}, "Cu 3d": {"electrons_per_atom": 9.2, "centre_eV": -3.78, "lower_mark_eV": -5.5, "upper_mark_eV": -1.5}, "Co 3d": {"electrons_per_atom": 6.9, "centre_eV": -4.51, "lower_mark_eV": -6.7, "upper_mark_eV": -1.4}, "O 2p": {"electrons_per_atom": 5.1, "centre_eV": -2.54, "lower_mark_eV": -5.4, "upper_mark_eV": -0.8}}, "states_at_the_fermi_level_per_eV_per_atom": 0.093, "mean_states_per_eV_per_atom_in_ranges_from_the_fermi_level": {"−1.5 to 0 eV": 0.75, "−0.3 to 0 eV": 0.17, "0 to 0.3 eV": 0.037, "0 to 1.5 eV": 0.12}, "shares_at_the_fermi_level_percent": {"O 2p": 55, "Co 3d": 32, "Cu 3d": 6, "Ba 5d": 3, "the rest": 4}, "states_at_the_fermi_level_per_eV_per_atom_of_its_element": {"Ba 5d": 0.02, "Y 4d": 0.002, "Cu 3d": 0.036, "Co 3d": 0.4, "O 2p": 0.092}}, "structure": {"cell": {"a": 11.716, "b": 3.863, "c": 12.243, "beta": 108.59}, "sites": [["Ba", "2m", 0.1072, 0, 0.3146], ["Ba", "2m", 0.2307, 0, 0.6849], ["Ba", "2m", 0.4377, 0, 0.313], ["Y", "1a", 0, 0, 0], ["Y", "2m", 0.3318, 0, 0.9985], ["Cu", "2n", 0.1188, 0.5, 0.8571], ["Cu", "2n", 0.2129, 0.5, 0.1379], ["Cu", "2n", 0.4546, 0.5, 0.8623], ["Co", "1f", 0, 0.5, 0.5], ["Co", "2n", 0.319, 0.5, 0.4999], ["O", "2m", 0.1261, 0, 0.8782], ["O", "2m", 0.2072, 0, 0.1226], ["O", "2m", 0.3509, 0, 0.4999], ["O", "2m", 0.459, 0, 0.8778], ["O", "2n", 0.0421, 0.5, 0.1231], ["O", "2n", 0.0526, 0.5, 0.6578], ["O", "2n", 0.1553, 0.5, 0.5], ["O", "2n", 0.2906, 0.5, 0.3481], ["O", "2n", 0.2929, 0.5, 0.8761], ["O", "2n", 0.3737, 0.5, 0.1216], ["O", "2n", 0.3919, 0.5, 0.6517]], "relaxed_in": "r²SCAN+U (U = 3 eV on Cu and 2.3 eV on Co)", "starting_structure": "a calculated one from the Materials Project"}, "ground_state": {"method": "r²SCAN+U", "program": "our DFT code", "energy_above_hull_meV_per_atom": 17, "magnetic_order": "antiferromagnetic"}, "notes_on_the_results": {"notes": ["Within 1.5 eV of the Fermi level the density of states, per eV and atom and averaged over about 0.1 eV, is highest (1.34) at −1.10 eV. It stays above half of that from −2.43 to −0.58 eV, which reaches beyond those 1.5 eV. Within 1.5 eV of the Fermi level it is lowest (0.038) at +0.20 eV.", "The remaining notes are on the crystal's structure and ground state.", "The crystal's relaxation began in space group P-1 with 40 atoms in the primitive cell, and ended within 0.03 Å of the higher symmetry of space group P2/m.", "The electrons with a U may settle in several states, and this is the lowest that a search found in this cell.", "The crystal comes out as a metal with its U, which suits insulators: a U favours moments, and an order of charges or orbitals that would open a gap can be missed."]}, "run_times": {"this_property": ["Our DFT code, r²SCAN+U single point with density of states, 2 runs (80 atoms, 60 k-points, 324-point k-mesh for the density of states, spin-polarised): 29 min each on 32 vCPUs (Intel Xeon).", "Of these, the runs added for the analysis of the shells (methods run: r²SCAN+U) used 16 vCPU-hours.", "Of these, the runs added for the analysis of the Fermi level (methods run: r²SCAN+U) used 16 vCPU-hours.", "A calculation may also rest on runs that weren't added for it."]}}